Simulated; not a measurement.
{"material": "amorphous Si₀.₆Ca₀.₄O₁.₆ on Si₃Ge", "family": "amorphous insulators on silicon, germanium and other cubic channels", "design": {"channel": "Si3Ge", "host": "Si", "guest": "Ca", "share": 0.4, "nitrogen": 0}, "what": "one cell of amorphous Si₀.₆Ca₀.₄O₁.₆", "formula": "Ca18O72Si27", "method": "Quenched from the melt with the learned potential PET-MAD, which also gave the vibrations, and relaxed with its cell in r²SCAN (our DFT code). The gap with vibrations is from one snapshot, so its difference from the gap at rest is noisy. A gap is at Γ. It passes over one filled level for every 20 anions, and up to as many empty ones that are spread over fewer than ten atoms. The optical permittivity is from r²SCAN in VASP.", "check_against_measurements": {"summary": "This method failed its check, against internal photoemission from one group on 12 channels and photoemission from seven groups on silicon. Between channels, a change in the insulator's conduction edge over the channel's valence edge was 0.68 eV off (root mean square), where 0.5 was allowed and predicting no change gives 0.70. A change of insulator was 0.69 eV off for electrons, against 0.64, and 0.87 for holes, against 0.92. Without silica, both were about twice as far off as predicting no change. Against internal photoemission, the conduction edges of insulators other than silica lay 0.5 eV too low on silicon, on average, and 0.5 eV too high on germanium. Barriers for holes were 0.7 eV too high on average, and Al₂O₃'s and HfO₂'s on silicon 0.9 to 2.3 eV too high. Nine of the alloy channels weren't compared, SiGe among them. The channel's gap, which the barrier for electrons subtracts, is unchecked, as are the density, the permittivity and the bonds.", "properties": {}}, "caveats": ["By our own rule, a cell is partly crystallised if its cations' strongest Bragg peak is over half a perfect crystal's. Glassy ones have 0.15 to 0.4 of it, and some lie between.", "The hybrid's gaps of these glasses can miss those of real films by about 2 eV either way. Silica's is 9.9 eV against a measured 8.9 (Afanas'ev and Stesmans, 2000)."], "quench_ps": 14.4, "partly_crystallised": false, "density_g_cm3": 2.563, "optical_permittivity_zz": 2.446, "gap_ev": {"r2scan": 4.835, "hse06": 5.913, "dielectric_dependent_pbe0": 8.206, "dielectric_dependent_pbe0_with_vibrations": 7.79}, "cations": {"Ca": {"anions_around": 5.833, "median_bond_angstrom": 2.382}, "Si": {"anions_around": 4.0, "median_bond_angstrom": 1.626}}, "largest_force_left_ev_angstrom": 0.039, "structure_from_learned_potential": {"lattice_angstrom": [[11.919, 0.0, 0.0], [0.0, 11.919, 0.0], [0.0, 0.0, 11.919]], "sites_fractional": [["O", 0.2842, 0.9917, 0.6162], ["O", 0.8139, 0.2436, 0.687], ["O", 0.3409, 0.7194, 0.9641], ["O", 0.3187, 0.3053, 0.8419], ["Si", 0.1166, 0.3276, 0.587], ["Si", 0.047, 0.6532, 0.4846], ["Ca", 0.9043, 0.6388, 0.2621], ["Si", 0.5374, 0.5496, 0.3805], ["O", 0.2434, 0.3516, 0.5346], ["O", 0.9822, 0.9802, 0.5784], ["O", 0.1086, 0.1924, 0.5985], ["Si", 0.5106, 0.1316, 0.0319], ["Si", 0.2336, 0.9408, 0.7351], ["O", 0.7182, 0.8671, 0.86], ["Ca", 0.2873, 0.1884, 0.6987], ["Si", 0.6951, 0.2661, 0.9583], ["Ca", 0.9221, 0.3849, 0.7881], ["O", 0.0162, 0.3707, 0.5047], ["O", 0.1216, 0.8643, 0.711], ["Ca", 0.2782, 0.0349, 0.9933], ["O", 0.1384, 0.5815, 0.5516], ["Ca", 0.7695, 0.3502, 0.2279], ["O", 0.9843, 0.8112, 0.1637], ["Ca", 0.1042, 0.0812, 0.438], ["O", 0.8914, 0.0167, 0.862], ["O", 0.0493, 0.0353, 0.2571], ["Ca", 0.1518, 0.8416, 0.2658], ["Si", 0.6171, 0.6324, 0.1759], ["O", 0.1725, 0.1583, 0.0982], ["O", 0.6038, 0.4322, 0.3991], ["O", 0.1114, 0.3788, 0.711], ["O", 0.9676, 0.6253, 0.0618], ["O", 0.6861, 0.3496, 0.0598], ["Ca", 0.1886, 0.5571, 0.7339], ["O", 0.4023, 0.2162, 0.0227], ["O", 0.1566, 0.4097, 0.2631], ["O", 0.599, 0.1721, 0.9376], ["O", 0.8093, 0.1949, 0.9656], ["O", 0.3978, 0.9585, 0.4207], ["Si", 0.2985, 0.9066, 0.5015], ["Si", 0.646, 0.7619, 0.7959], ["Si", 0.3845, 0.3418, 0.9558], ["O", 0.1229, 0.7592, 0.9853], ["Si", 0.5314, 0.9708, 0.4297], ["O", 0.5546, 0.042, 0.5444], ["O", 0.9003, 0.8386, 0.7339], ["O", 0.4291, 0.5728, 0.4524], ["O", 0.2549, 0.8863, 0.1011], ["Si", 0.3263, 0.2779, 0.4457], ["O", 0.5858, 0.0344, 0.3268], ["Si", 0.0554, 0.1305, 0.1605], ["Ca", 0.6726, 0.5138, 0.9532], ["Si", 0.6672, 0.7681, 0.3606], ["O", 0.4676, 0.0066, 0.0125], ["O", 0.3287, 0.7873, 0.5478], ["O", 0.2126, 0.0506, 0.8103], ["O", 0.9298, 0.4487, 0.257], ["O", 0.9679, 0.0795, 0.0628], ["Si", 0.9823, 0.5097, 0.9885], ["Ca", 0.476, 0.6979, 0.5855], ["O", 0.8629, 0.4724, 0.9419], ["Si", 0.5473, 0.1753, 0.5602], ["O", 0.9903, 0.75, 0.5678], ["Si", 0.6905, 0.2911, 0.7099], ["O", 0.5611, 0.1557, 0.1554], ["O", 0.7645, 0.1537, 0.2546], ["O", 0.4851, 0.4295, 0.9523], ["O", 0.6966, 0.9747, 0.1437], ["Si", 0.3865, 0.7482, 0.8371], ["O", 0.6117, 0.7597, 0.2331], ["O", 0.693, 0.3397, 0.8382], ["O", 0.8778, 0.4898, 0.642], ["Si", 0.9086, 0.4537, 0.5165], ["Ca", 0.8686, 0.9534, 0.2269], ["O", 0.7137, 0.6491, 0.8227], ["O", 0.5699, 0.6525, 0.052], ["Ca", 0.3919, 0.557, 0.0762], ["O", 0.4188, 0.2227, 0.5404], ["O", 0.5209, 0.7796, 0.8539], ["O", 0.8048, 0.3881, 0.4531], ["O", 0.5162, 0.5614, 0.2444], ["O", 0.0708, 0.51, 0.8852], ["Si", 0.0039, 0.8651, 0.6406], ["Ca", 0.9578, 0.1242, 0.6944], ["Si", 0.2433, 0.7606, 0.0557], ["Ca", 0.5826, 0.8599, 0.0454], ["Ca", 0.8065, 0.6663, 0.6462], ["Ca", 0.2494, 0.5249, 0.3893], ["O", 0.9106, 0.8156, 0.9557], ["O", 0.6588, 0.3965, 0.6231], ["O", 0.256, 0.1821, 0.3844], ["Si", 0.9217, 0.1269, 0.944], ["Ca", 0.1464, 0.3262, 0.9312], ["O", 0.1849, 0.9171, 0.4318], ["O", 0.7339, 0.5705, 0.1881], ["Si", 0.8542, 0.8844, 0.8553], ["O", 0.3235, 0.865, 0.8041], ["O", 0.9298, 0.5769, 0.4578], ["O", 0.3651, 0.6484, 0.752], ["O", 0.2526, 0.6721, 0.1559], ["O", 0.0071, 0.2486, 0.2121], ["Ca", 0.2881, 0.28, 0.2044], ["Si", 0.676, 0.3659, 0.4911], ["O", 0.0377, 0.4122, 0.0712], ["O", 0.6408, 0.7689, 0.6623], ["O", 0.0024, 0.2059, 0.8703], ["Si", 0.0368, 0.3851, 0.209], ["O", 0.5859, 0.2037, 0.6882], ["O", 0.2912, 0.3951, 0.0423], ["Si", 0.9991, 0.7572, 0.0417], ["Si", 0.6579, 0.0818, 0.2194], ["O", 0.0853, 0.6882, 0.362], ["O", 0.7967, 0.7958, 0.3482], ["O", 0.3735, 0.365, 0.357], ["O", 0.6365, 0.2364, 0.4769], ["O", 0.636, 0.6438, 0.4176], ["O", 0.5888, 0.848, 0.4395]]}, "structure_after_r2scan": {"lattice_angstrom": [[11.808, -0.195, -0.11], [-0.195, 12.09, -0.038], [-0.11, -0.038, 11.946]], "sites_fractional": [["O", 0.2833, 0.9916, 0.6165], ["O", 0.8153, 0.2453, 0.68], ["O", 0.3391, 0.7254, 0.9606], ["O", 0.3263, 0.2829, 0.8654], ["Si", 0.1175, 0.3247, 0.5915], ["Si", 0.0472, 0.6513, 0.4831], ["Ca", 0.9022, 0.6358, 0.2577], ["Si", 0.5369, 0.556, 0.3786], ["O", 0.2436, 0.3509, 0.5375], ["O", 0.982, 0.9728, 0.582], ["O", 0.1067, 0.1914, 0.6021], ["Si", 0.5169, 0.1438, 0.0464], ["Si", 0.2359, 0.9387, 0.7354], ["O", 0.7208, 0.8685, 0.8524], ["Ca", 0.2908, 0.1856, 0.708], ["Si", 0.6986, 0.2657, 0.952], ["Ca", 0.9253, 0.3826, 0.7846], ["O", 0.0164, 0.3687, 0.5093], ["O", 0.1237, 0.8587, 0.7111], ["Ca", 0.2759, 0.0468, 0.0006], ["O", 0.1381, 0.5806, 0.5503], ["Ca", 0.7883, 0.3031, 0.2266], ["O", 0.993, 0.8109, 0.1639], ["Ca", 0.0989, 0.0759, 0.4397], ["O", 0.9003, 0.0111, 0.8532], ["O", 0.0423, 0.0487, 0.2569], ["Ca", 0.1643, 0.8297, 0.2667], ["Si", 0.611, 0.6446, 0.1721], ["O", 0.1644, 0.1676, 0.0982], ["O", 0.5988, 0.4426, 0.4076], ["O", 0.1183, 0.3774, 0.7153], ["O", 0.9736, 0.6288, 0.0578], ["O", 0.7163, 0.3452, 0.0561], ["Ca", 0.1857, 0.5636, 0.7315], ["O", 0.411, 0.2276, 0.0617], ["O", 0.1489, 0.4075, 0.2635], ["O", 0.5813, 0.1926, 0.9383], ["O", 0.7937, 0.172, 0.9484], ["O", 0.3943, 0.9488, 0.4205], ["Si", 0.293, 0.905, 0.5038], ["Si", 0.6453, 0.7594, 0.7996], ["Si", 0.3907, 0.3383, 0.9751], ["O", 0.123, 0.7696, 0.9797], ["Si", 0.5291, 0.9683, 0.4244], ["O", 0.5558, 0.0468, 0.5334], ["O", 0.9031, 0.8273, 0.7348], ["O", 0.4253, 0.5806, 0.4441], ["O", 0.2634, 0.892, 0.0989], ["Si", 0.3221, 0.2768, 0.4493], ["O", 0.5694, 0.0259, 0.3119], ["Si", 0.0454, 0.1366, 0.1569], ["Ca", 0.6839, 0.5181, 0.971], ["Si", 0.6682, 0.773, 0.3613], ["O", 0.4667, 0.0215, 0.0271], ["O", 0.3189, 0.788, 0.5517], ["O", 0.2166, 0.0453, 0.8129], ["O", 0.9206, 0.447, 0.2477], ["O", 0.9601, 0.08, 0.0578], ["Si", 0.989, 0.5168, 0.9824], ["Ca", 0.4686, 0.7003, 0.5838], ["O", 0.8697, 0.481, 0.9279], ["Si", 0.5442, 0.1766, 0.5541], ["O", 0.9901, 0.7448, 0.5656], ["Si", 0.693, 0.291, 0.7058], ["O", 0.6006, 0.1619, 0.1548], ["O", 0.7811, 0.1167, 0.2758], ["O", 0.4913, 0.4286, 0.968], ["O", 0.6967, 0.9621, 0.1422], ["Si", 0.3867, 0.7513, 0.835], ["O", 0.6019, 0.7651, 0.2378], ["O", 0.7001, 0.3383, 0.8339], ["O", 0.8832, 0.4895, 0.641], ["Si", 0.9106, 0.4516, 0.5159], ["Ca", 0.8729, 0.9439, 0.2284], ["O", 0.7114, 0.6508, 0.834], ["O", 0.5542, 0.663, 0.0517], ["Ca", 0.3849, 0.5632, 0.0735], ["O", 0.4139, 0.2196, 0.5418], ["O", 0.5218, 0.7836, 0.8559], ["O", 0.8037, 0.3847, 0.452], ["O", 0.5197, 0.562, 0.2417], ["O", 0.0826, 0.5172, 0.885], ["Si", 0.0039, 0.8582, 0.6406], ["Ca", 0.9511, 0.1201, 0.6888], ["Si", 0.2447, 0.769, 0.0507], ["Ca", 0.5632, 0.863, 0.0487], ["Ca", 0.8021, 0.6555, 0.6591], ["Ca", 0.2447, 0.5169, 0.3956], ["O", 0.9087, 0.8173, 0.9582], ["O", 0.6608, 0.3957, 0.6223], ["O", 0.2477, 0.1831, 0.3859], ["Si", 0.9166, 0.1226, 0.9366], ["Ca", 0.1484, 0.33, 0.9311], ["O", 0.1789, 0.9158, 0.4314], ["O", 0.7335, 0.5966, 0.166], ["Si", 0.8578, 0.8805, 0.8522], ["O", 0.3303, 0.8665, 0.7987], ["O", 0.9315, 0.5701, 0.4525], ["O", 0.3638, 0.6504, 0.7514], ["O", 0.2502, 0.6815, 0.1504], ["O", 0.9889, 0.2543, 0.1955], ["Ca", 0.2826, 0.2841, 0.21], ["Si", 0.6726, 0.3698, 0.4892], ["O", 0.0393, 0.4203, 0.0662], ["O", 0.6374, 0.7555, 0.6656], ["O", 0.9968, 0.208, 0.8691], ["Si", 0.0293, 0.3892, 0.201], ["O", 0.5864, 0.2029, 0.6824], ["O", 0.2912, 0.3962, 0.0478], ["Si", 0.0012, 0.7608, 0.0403], ["Si", 0.6664, 0.0642, 0.2224], ["O", 0.0872, 0.6852, 0.3613], ["O", 0.7992, 0.7983, 0.3447], ["O", 0.3713, 0.3644, 0.3631], ["O", 0.6277, 0.2427, 0.4687], ["O", 0.6373, 0.6503, 0.417], ["O", 0.5957, 0.8543, 0.4412]]}, "run_times": ["r²SCAN and HSE06 on the channel's crystal in our DFT code (8 atoms): 120 s on 16 vCPUs (Intel Xeon).", "melt, quench and vibrations of the glass with PET-MAD, 6 runs (117 atoms): 1,856 to 2,880 s each on 4 vCPUs (AMD EPYC).", "r²SCAN relaxation of the glass in our DFT code, 6 runs (117 atoms): 149 to 402 s each on 16 vCPUs (AMD EPYC).", "levels of the glass in our DFT code, once with HSE06 and twice with dielectric-dependent PBE0, 6 runs (117 atoms): 276 to 575 s each on 16 vCPUs (AMD EPYC).", "melt and quench of the insulator on the channel with PET-MAD, 10 runs (234 atoms): 1,043 to 1,129 s each on 16 vCPUs (AMD EPYC).", "r²SCAN relaxation of the stack in our DFT code, 10 runs (234 atoms): 159 to 394 s each on 16 vCPUs (AMD EPYC, Intel Xeon)."]}